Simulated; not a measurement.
{"film": "TiAl", "face": "γ-TiAl(110)", "precursor": "Ti(N(CH3)2)2Cl2", "co_reactants": ["Al(CH3CH(CH2)CH3)3"], "abbreviations": {"CH3CH(CH2)CH3": "isobutyl, C4H9"}, "about": "A calculated cycle of thermal atomic layer deposition (ALD), in growth on one face of the film itself, so it says nothing of nucleation on another material. Its values are calculated, and use a measurement only where they say so. The precursor and the process may never have been tried, and volatility wasn't calculated. * marks an adsorbed species, (g) a gas and (s) a solid. Formulas show which atoms are joined, and no multiple bonds.", "caveat": "In rev-vdW-DF2's tests of this slab with Cl, CO and an adatom, a finer k-mesh than the energies' moved an energy of adsorption by up to 0.02 eV (1.3%), a wider cell (where the site was the same) by 0.02 eV (1.4%), and more held layers by 0.09 eV (6.0%), where the percentages are of those energies' mean size. The film is taken to be this form of the crystal, though it may grow in another, or be amorphous. The clean slab has no moment in rev-vdW-DF2, but r²SCAN+rVV10 has a magnetic state that is 5 meV an atom lower, which isn't used.", "series": ["Thermal ALD on γ-TiAl(110) with Al(CH3CH(CH2)CH3)3, in which the metal's precursor changes", "Thermal ALD on γ-TiAl(110) from Ti(N(CH3)2)2Cl2, in which the co-reactant changes", "Thermal ALD from Ti(N(CH3)2)2Cl2 and Al(CH3CH(CH2)CH3)3, in which the film or its face changes"], "conditions": "Ti(N(CH3)2)2Cl2 at 10 Pa for 2 s, then Al(CH3CH(CH2)CH3)3 at 100 Pa for 10 s, each followed by 5 s in vacuum.", "method": {"slab": "The slab was cut from the crystal at rev-vdW-DF2's lattice (a = 2.808, c = 4.064 Å), and is 8.4 Å thick, with its lowest 57% of atoms held and Al outermost. Its indices are those of the usual four-atom cell, whose a is √2 times that one. In rev-vdW-DF2 it had the lowest surface energy, by only 1 to 3%, of 8 endings of 5 low-index faces that aren't polar, each in its smallest cell, at chemical potentials midway between those of the film's equilibria with its two neighbouring solids.", "dft": "Plane-wave PAW DFT in our DFT code. Each adsorbed fragment and each step was calculated alone on a slab about 11 to 14 Å wide. Learned potentials proposed poses and paths, and rev-vdW-DF2 gave the structures and the adsorbates' harmonic vibrations. r²SCAN+rVV10, optB88-vdW and RPBE are single points on those. optB88-vdW is close kin to rev-vdW-DF2, so their agreement shows little. RPBE has no dispersion, and can leave a molecule unbound on those structures, which acts as a false barrier to its landing, so its kinetics means little for bulky precursors. r²SCAN+rVV10 would make this slab a magnet, so for states with a moment it ran without spin, and rev-vdW-DF2's change with spin was added. ", "network": "The steps were listed by rule: the loss of each ligand, the scissions of small fragments, chosen transfers of H and of ligands, and the ways to volatile products. A step outside that list may be faster. A metal complex or silane that any of our cycles doses is taken only in the pose in which it lands, even where a step makes it on the face. Some have a form that is lower by 0.2 to about 2 eV, so such a step can be far too slow. A larger ligand breaks down only by the one or two routes that a rough search with the learned potential PET-MAD found easiest, and takes H in one order. That choice matters: for one Ru precursor, adding other cycles' carbon fragments cut the growth 7 to 600 times, and the precursor's own deposition thousands of times. The co-reactant by itself runs on all this cycle's steps, which depend on the precursor's ligands, so its own deposit, and whether growth counts as self-limited, can differ greatly between cycles on one face.", "rates": "Harmonic transition-state theory, on the adsorbates' own modes less a saddle's lowest, with those under 50 cm⁻¹ raised to that, and ideal gases with their full entropy. There's no tunnelling, and equivalent paths count once. Diffusion and a molecule's landing in its adsorbed state are assumed to have no barrier. An atom joins or leaves a solid, with no barrier, as a bare adatom. On a flat face a lone one usually lies well above the solid, so the last ligand may leave more easily at a real step or island. A metal atom can also do so with one of the face's O, as at a kink, and in a further run with one halogen. Either can give etching, which may or may not be real. Where DFT's layers of a compound film's own elements, or of Al or Zn, gather into islands, atoms also pass straight between those and the solids, which can speed etching as well as growth, though a step's values are a lone adatom's. Other atoms first have to leave theirs.", "simulation": "Our own mean-field rate equations, with 15 sites a nm² and nothing fitted to measurements, ran from the clean face for up to 100 cycles. Residues can go on building up for thousands, so even a growth that isn't marked as still changing may later fall, or stop. By-products never return, one with a metal, Si or B but no C or H leaves no faster than its vapour pressure in that functional allows (where it isn't also a reactant, and the calculated solids and 100 Pa of O2 can make it up; RPBE's is often many powers of ten above the others', and can give false etching), and the face keeps its structure. In a cycle, residues stay on top and block the face, and a solid that their chemical potentials favour is only noted. The precursor was also run by itself, on the steps that all its cycles on this face share, and once more with its metal's carbides, nitrides, oxides and phosphides free to grow and one atomic layer of the film within reach. Any carbon of its own can also become graphite, with no barrier, in a third such run, and in no other. In those three its own O, and its N except on a nitride, are crowded as its other fragments are. No other solid has a surface of its own, so the model can miss the growth of an oxide that ends a real window. The cycles ended sooner only where they repeated exactly, or were very slow to integrate. Any others are marked as still changing if their deposit varied by over 5% plus 0.005 atoms a nm² in the last 30, unless they swing. A swing's mean can depend on the time steps. The metal and each calculated compound of the film's two elements can grow, with no barrier to nucleation or to mixing, though a bare metal atom reaches a compound only through its pure solid, and one atomic layer of the earlier film can react in each cycle, or in the whole of a reactant's run by itself. Many windows rest on that depth. Bare foreign adatoms that are under 1e-20 a site name no solid, unless the face also holds islands of them, or bare carbon chains.", "crowding": "A fragment's binding weakens as in DFT's layers of it, or of one with the same two or more atoms other than H, and steeply beyond the densest, which a small cell can make too sharp for a large ligand. Any other, and NH3, is raised by the layer's spreading pressure times its van der Waals footprint, and if it's volatile by at most its binding. Any attraction in DFT's layers is left out, unless single atoms gather into islands. A gas with a calculated vapour pressure counts as volatile above 1e-4 Pa, a sharp switch that can itself start or stop the growth. Only this cycle's own layers lend their curves, so another cycle on this face may crowd the same fragment differently. A molecule that may lie on top of the layer takes almost no room, so one that evaporates slowly can pile up past a layer. A metal complex's saddle is raised as its reactants are, and any other by the mean of its two sides. There are no hydrogen bonds between unlike species, so NH3 and H2O are hindered too much. In 5678 of our rev-vdW-DF2 calculations of a fragment or a saddle in a layer of another, made after this rule was chosen, the mean rise was 0.52 eV, and 0.80 eV by this rule, whose mean error was 0.50 eV (77% of the rises' mean size). 40% of those layers were of O, CO, Cl or F, and 75% on pure metals. A full layer can jam, since a step's products need their whole size in it, which can give a false lack of growth. Growth can be very sensitive to those sizes: making one residue 7% smaller cut one cycle's a hundredfold, and giving fragments that differ only in H their own sizes, in place of one, moved some onsets by over 200 K, in several functionals alike. The model also assumes that H crowds only H, that bare metal atoms crowd only each other, that a co-reactant's own O, N, halogen, Si, B, Al or Zn species crowd only each other (but for O beside a halide or oxide precursor), and that all the rest crowd each other. In DFT's layers those groups do crowd each other. The assumption stands in for a real layer's defects and for reactions on top of it, so the groups' amounts can add up to more than a real face holds. One further run has a single group. Where a layer was calculated in two cells, and its lone fragment binds more strongly in the wider one than in the narrower, that gain is left out, as is any smaller repulsion."}, "checks_against_measurements": ["This model missed our pass mark against published processes (70% of each outcome right, and temperatures within 50 K, better than guessing their median and 75% in order). So did an earlier version, whose cases guided its changes. It ran at its own doses, on flat faces, and is fitted to no case, but wasn't built blind to any. Growth counted, self-limited or not, at any temperature that the paper tried, unless one foreign solid stayed favoured. The figures are rev-vdW-DF2's. Its new cases are too few for a pass. Of 6 processes that grew the metal, it grew it in 3, but all of those are just old cases with one more dose. In 6 that grew an oxide or a nitride, it grew no metal, but nothing else either. For 7 precursors, its temperatures of decomposition were a mean 219 K from the published ones (42% of the absolute temperature; +162 K with its sign), or 120 K (23%; +40 K) if their carbon can become graphite, against 85 K for guessing their median. Many of the published ones are only upper bounds, and one is disputed. On the old cases, which are no test of the changes, it grew the metal in 19 of the 24 that did (RPBE in 4, and rev-vdW-DF2 in 2 if every adsorbate crowds every other), and wrongly in 3 of the 11 that didn't. It was off by 78 K (16%; +58 K) in 18 lowest reported temperatures of growth, against 47 K for guessing, and by 267 K (50%; +255 K) in 8 of decomposition, or 126 K (24%; +37 K) with graphite, against 86 K. Temperatures outside 50 to 650 °C count as those ends, and without graphite 9 of the 15 precursors didn't decompose below 650 °C. Most of the processes that grew the metal burn the ligands of Ru, Rh or Ir, and none confirms the model's growth from a chloride, or of a silicide or an aluminide.", "Against the tabulated enthalpies of 26 whole reactions of 12 precursors (halides, carbonyls and RuO₄), for each molecule of precursor, the mean absolute error was 1.57 eV (47% of the mean size) in rev-vdW-DF2, 1.59 (47%) in r²SCAN+rVV10, 1.94 (57%) in optB88-vdW and 1.76 (52%) in RPBE. Every one was too far uphill in every method, so the methods' spread doesn't show this error. VASP repeated three of them in all but RPBE, and was a further 0.05 to 0.36 eV uphill (2% to 13% of the error). In rev-vdW-DF2, 93 differences between them of over 0.3 eV (5.1 on average) were 15% off, and 95% had the right sign. So rev-vdW-DF2 missed our pass mark (0.5 eV and 15%). For 3 that burn two precursors' ligands, the mean absolute error was 5.53 eV (8.9% of the mean size) in rev-vdW-DF2, 4.46 (7.1%) in r²SCAN+rVV10, 5.67 (9.1%) in optB88-vdW and 4.88 (7.8%) in RPBE. So rev-vdW-DF2 missed our pass mark (the same).", "Against 15 barriers of small molecules on Ru, Rh, Ir and NiAl, derived from measurements (three are those of functionals that match molecular beams, one of them RPBE), the mean absolute error was 0.41 eV (46% of the mean size) in rev-vdW-DF2, 0.50 (55%) in r²SCAN+rVV10, 0.35 (39%) in optB88-vdW and 0.16 (18%) in RPBE. On average rev-vdW-DF2 put the 7 from the gas 0.56 eV (77%) too low, the 5 splittings on the surface 0.29 eV (31%) too low and the 3 recombinations 0.28 eV (22%) too high. In rev-vdW-DF2, 29 differences between them of over 0.2 eV (0.87 on average) were 58% off, and 86% had the right sign. So rev-vdW-DF2 missed our pass mark (0.2 eV and 25%, with differences under 50% off and 85% right in sign). RPBE met it. Trends between faces are barely tested. No measured case had a halogen, a precursor or a large ligand, or was on Mo or a silicide.", "Against 9 binding energies of H, O and small molecules on Ru, Rh and Ir, derived from measurements, the mean absolute error was 0.33 eV (29% of the mean size) in rev-vdW-DF2, 0.49 (43%) in r²SCAN+rVV10, 0.33 (29%) in optB88-vdW and 0.29 (25%) in RPBE. In rev-vdW-DF2, all of them were too strong. RPBE's error is mostly that of NH₃ and two alkanes, which it binds too weakly or not at all. In rev-vdW-DF2, 7 differences between them of over 0.2 eV (0.61 on average) were 25% off, and 100% had the right sign. So rev-vdW-DF2 missed our pass mark (0.2 eV and 25%, with differences under 50% off and 85% right in sign). Trends between faces are barely tested. No measured case had a halogen, a precursor or a large ligand, or was on Mo or a compound."], "this_network": {"fragments": 88, "steps": {"with a saddle": 137, "with no saddle on their lowest proposed path": 2, "with an estimated top": 1, "dropped, since a fragment of theirs falls apart by itself": 1}, "layers": 17}, "how_steps_are_given": "Each functional's list is the reaction energy and the barrier (electronic, in eV), and log10 of the rate constant per second at 200, 300 and 400 °C. All are for the bare face, and count from reactants that lie apart, so crowding changes them. A rate is the constant times each reactant's coverage, and a landing's is for one site at its dose's pressure. The bonds and the prefactor are rev-vdW-DF2's, and the prefactor goes with the electronic barrier at 300 °C. The lists of fastest steps rank only scissions, chosen transfers and desorption, and not additions or most other reverse steps, which may be faster.", "cycle": {"simulation": "rev-vdW-DF2's at 400 °C", "outcome": "no growth of TiAl, with solid C favoured", "route": "A closed route for one unit of film, which doesn't run at any useful rate. It's pieced together from the commonest steps in any of that simulation's cycles, with a preference for taking up a co-reactant and for ordinary by-products.", "net": {"reaction": "5/3 Al(CH3CH(CH2)CH3)3(g) + Ti(N(CH3)2)2Cl2(g) → TiAl(s) + 2/3 AlCl3(g) + 5 CH3C(CH2)CH3(g) + 2 CH3NCH2(g) + 7/2 H2(g)", "electronic energy, and free energy at 200, 300 and 400 °C with each gas at 1 bar, in eV": {"rev-vdW-DF2": [6.81, -0.1, -1.31, -2.53], "r²SCAN+rVV10": [7.57, 0.66, -0.55, -1.76], "optB88-vdW": [7.05, 0.14, -1.07, -2.28], "RPBE": [5.16, -1.74, -2.95, -4.17]}, "agreement": "The functionals agree on the sign at 300 °C, where they differ by up to 2.40 eV, or 163% of its mean size.", "by_other_methods": {"about": "Enthalpy at 298 K, partly from measurement. The gases and the solid's free atoms are in each method, in Gaussians, with rev-vdW-DF2's vibrations. The atoms condense by their elements' measured enthalpies of sublimation (CRC Handbook, 2000), and a compound forms from its elements in rev-vdW-DF2. It has no spin–orbit coupling, whose lowering of a heavy atom would put deposition further downhill. No rate or simulation uses it. Against the tabulated enthalpies of 12 reductions of gaseous halides and oxides by H₂, the mean absolute error was 0.46 eV (20% of the mean size) in ωB97M-V, 0.55 (23%) in ωB97M(2) and 0.35 (15%) in CCSD(T). So ωB97M-V missed our pass mark (0.5 eV and 15%). On the 26 reactions by which the slabs' methods were checked, the mean absolute error was 0.72 eV (21% of the mean size) in ωB97M-V, 0.85 (25%) in ωB97M(2) and 0.32 (9.4%) in CCSD(T). On the 3 that burn ligands, the mean absolute error was 1.68 eV (2.7% of the mean size) in ωB97M-V, 1.68 (2.7%) in ωB97M(2) and 0.32 (2.1%) in CCSD(T) (on the 1 that gave a value). No scored case had Rh or Ir.", "enthalpy_at_25_°C_eV": {"CCSD(T)": 5.87, "ωB97M-V": 5.56, "ωB97M(2)": 6.02}}}, "doses": [{"dose": "Ti(N(CH3)2)2Cl2", "sum": "1/3 Al3Ti(s) + Ti(N(CH3)2)2Cl2(g) + Al* → 4/3 TiAl(s) + 2/3 AlCl3(g) + 2 CH3NCH2(g) + H2(g)", "steps": [{"step": "Ti(N(CH3)2)2Cl2(g) → Ti(N(CH3)2)2Cl2*", "rev-vdW-DF2": [-2.32, 0.0, 3.7, 3.7, 3.7], "r²SCAN+rVV10": [-2.51, 0.0, 3.7, 3.7, 3.7], "optB88-vdW": [-2.41, 0.0, 3.7, 3.7, 3.7], "RPBE": [-0.43, 0.0, -1.4, -2.0, -2.3]}, {"step": "Ti(N(CH3)2)2Cl2* → Ti(N(CH3)2)Cl2* + N(CH3)2*", "rev-vdW-DF2": [0.03, 0.67, 7.0, 8.2, 9.0], "r²SCAN+rVV10": [0.08, 0.75, 6.1, 7.4, 8.4], "optB88-vdW": [0.05, 0.68, 6.9, 8.1, 9.0], "RPBE": [-0.2, 0.57, 8.0, 9.0, 9.8], "bonds_at_the_saddle": "Ti–N 3.49 Å", "log10_prefactor": 14.0}, {"step": "Ti(N(CH3)2)Cl2* → TiCl2* + N(CH3)2*", "rev-vdW-DF2": [0.31, 0.93, 3.1, 4.8, 6.0], "r²SCAN+rVV10": [0.4, 1.08, 1.5, 3.5, 4.9], "optB88-vdW": [0.32, 0.92, 3.2, 4.9, 6.1], "RPBE": [0.21, 0.82, 4.3, 5.8, 6.9], "bonds_at_the_saddle": "Ti–N 3.32 Å", "log10_prefactor": 13.0}, {"step": "N(CH3)2* → CH3NCH2* + H*", "times": "2", "rev-vdW-DF2": [0.08, 1.21, 1.8, 3.8, 5.2], "r²SCAN+rVV10": [0.04, 1.27, 1.1, 3.2, 4.7], "optB88-vdW": [0.16, 1.28, 1.1, 3.2, 4.6], "RPBE": [0.51, 1.42, -0.4, 1.9, 3.6], "bonds_at_the_saddle": "C–H 1.54 Å", "log10_prefactor": 14.4}, {"step": "CH3NCH2* → CH3NCH2(g)", "times": "2", "rev-vdW-DF2": [1.55, 1.55, 2.1, 4.9, 6.9], "r²SCAN+rVV10": [1.66, 1.66, 1.0, 3.9, 6.0], "optB88-vdW": [1.52, 1.52, 2.4, 5.1, 7.0], "RPBE": [0.44, 0.44, 13.0, 13.1, 13.1], "log10_prefactor": 18.5}, {"step": "TiCl2* → TiCl* + Cl*", "rev-vdW-DF2": [0.8, 0.88, 3.3, 4.9, 6.0], "r²SCAN+rVV10": [0.91, 1.02, 1.7, 3.6, 4.9], "optB88-vdW": [0.79, 0.87, 3.3, 4.9, 6.1], "RPBE": [0.68, 0.88, 3.2, 4.8, 6.0], "bonds_at_the_saddle": "Ti–Cl 3.34 Å", "log10_prefactor": 12.6}, {"step": "1/2 Al3Ti(s) → 1/2 TiAl(s) + Al*", "times": "2/3", "reaction_energy_eV": {"rev-vdW-DF2": 0.63, "r²SCAN+rVV10": 0.73, "optB88-vdW": 0.59, "RPBE": 0.68}}, {"step": "TiCl* → Ti* + Cl*", "rev-vdW-DF2": [0.88, 0.96, 2.1, 3.9, 5.1], "r²SCAN+rVV10": [1.01, 1.1, 0.6, 2.6, 4.0], "optB88-vdW": [0.9, 0.96, 2.1, 3.9, 5.1], "RPBE": [1.01, 1.03, 1.4, 3.3, 4.6], "bonds_at_the_saddle": "Ti–Cl 3.87 Å", "log10_prefactor": 12.3}, {"step": "Al* + Cl* → AlCl*", "times": "2/3", "rev-vdW-DF2": [-0.84, 0.09, 11.3, 11.5, 11.7], "r²SCAN+rVV10": [-1.01, 0.11, 11.2, 11.4, 11.6], "optB88-vdW": [-0.84, 0.08, 11.5, 11.6, 11.7], "RPBE": [-0.95, 0.09, 11.4, 11.5, 11.7], "bonds_at_the_saddle": "Al–Cl 3.69 Å", "log10_prefactor": 12.4}, {"step": "AlCl* + Cl* → AlCl2*", "times": "2/3", "rev-vdW-DF2": [-0.24, 0.08, 11.5, 11.6, 11.7], "r²SCAN+rVV10": [-0.27, 0.09, 11.4, 11.5, 11.7], "optB88-vdW": [-0.24, 0.07, 11.6, 11.7, 11.8], "RPBE": [-0.21, 0.09, 11.4, 11.6, 11.7], "bonds_at_the_saddle": "Al–Cl 3.42 Å", "log10_prefactor": 12.3}, {"step": "AlCl2* + Cl* → AlCl3*", "times": "2/3", "rev-vdW-DF2": [-0.16, 0.06, 11.6, 11.7, 11.8], "r²SCAN+rVV10": [-0.22, 0.06, 11.6, 11.7, 11.8], "optB88-vdW": [-0.18, 0.05, 11.6, 11.7, 11.8], "RPBE": [-0.14, 0.11, 11.0, 11.2, 11.4], "bonds_at_the_saddle": "Al–Cl 3.12 Å", "log10_prefactor": 12.2}, {"step": "AlCl3* → AlCl3(g)", "times": "2/3", "rev-vdW-DF2": [2.0, 2.0, -4.1, -0.6, 1.9], "r²SCAN+rVV10": [2.12, 2.12, -5.4, -1.6, 1.0], "optB88-vdW": [2.0, 2.0, -4.1, -0.5, 1.9], "RPBE": [1.22, 1.22, 4.2, 6.3, 7.7], "log10_prefactor": 17.0}, {"step": "2 H* → H2*", "rev-vdW-DF2": [1.09, 1.64, -3.6, -0.4, 1.8], "r²SCAN+rVV10": [1.23, 1.78, -5.1, -1.7, 0.7], "optB88-vdW": [1.04, 1.61, -3.3, -0.1, 2.0], "RPBE": [0.81, 1.47, -1.8, 1.0, 3.1], "bonds_at_the_saddle": "H–H 0.78 Å", "log10_prefactor": 14.0}, {"step": "H2* → H2(g)", "rev-vdW-DF2": [0.05, 0.05, 11.7, 11.6, 11.5], "r²SCAN+rVV10": [0.04, 0.04, 11.8, 11.7, 11.6], "optB88-vdW": [0.06, 0.06, 11.6, 11.5, 11.5], "RPBE": [0.0, 0.0, 12.2, 12.0, 11.9], "log10_prefactor": 12.0}, {"step": "Ti* → Ti(s)", "reaction_energy_eV": {"rev-vdW-DF2": -0.58, "r²SCAN+rVV10": -0.61, "optB88-vdW": -0.57, "RPBE": -0.46}}, {"step": "Ti(s) + Al* → TiAl(s)", "reaction_energy_eV": {"rev-vdW-DF2": -1.06, "r²SCAN+rVV10": -1.22, "optB88-vdW": -1.03, "RPBE": -1.1}}]}, {"dose": "Al(CH3CH(CH2)CH3)3", "sum": "1/3 TiAl(s) + 5/3 Al(CH3CH(CH2)CH3)3(g) → 1/3 Al3Ti(s) + Al* + 5 CH3C(CH2)CH3(g) + 5/2 H2(g)", "steps": [{"step": "Al(CH3CH(CH2)CH3)3(g) → Al(CH3CH(CH2)CH3)3*", "times": "5/3", "rev-vdW-DF2": [-1.12, 0.0, 4.8, 4.7, 4.7], "r²SCAN+rVV10": [-1.29, 0.0, 4.8, 4.7, 4.7], "optB88-vdW": [-1.18, 0.0, 4.8, 4.7, 4.7], "RPBE": [0.53, 0.53, -8.2, -7.0, -6.1]}, {"step": "Al(CH3CH(CH2)CH3)3* → Al(CH3CH(CH2)CH3)2* + CH3CH(CH2)CH3*", "times": "5/3", "rev-vdW-DF2": [-0.36, 0.03, 12.8, 12.9, 12.9], "r²SCAN+rVV10": [-0.27, 0.12, 11.9, 12.1, 12.2], "optB88-vdW": [-0.35, 0.02, 13.0, 13.0, 13.0], "RPBE": [-0.57, 0.07, 12.5, 12.6, 12.6], "bonds_at_the_saddle": "Al–C 2.56 Å", "log10_prefactor": 13.1}, {"step": "Al(CH3CH(CH2)CH3)2* → Al(CH3CH(CH2)CH3)* + CH3CH(CH2)CH3*", "times": "5/3", "note": "Its lowest proposed path had no saddle. Any further barrier is the height of a pose on that path over the lowest one.", "rev-vdW-DF2": [-0.1, 0.0, 12.6, 12.5, 12.5], "r²SCAN+rVV10": [-0.05, 0.02, 12.2, 12.3, 12.3], "optB88-vdW": [-0.12, 0.0, 12.6, 12.6, 12.6], "RPBE": [-0.38, 0.0, 13.0, 13.0, 12.9], "log10_prefactor": 12.5}, {"step": "Al(CH3CH(CH2)CH3)* → Al* + CH3CH(CH2)CH3*", "times": "5/3", "rev-vdW-DF2": [1.09, 1.23, -0.1, 2.2, 3.8], "r²SCAN+rVV10": [1.28, 1.4, -1.9, 0.7, 2.5], "optB88-vdW": [1.06, 1.24, -0.2, 2.1, 3.7], "RPBE": [1.12, 1.33, -1.2, 1.3, 3.0], "bonds_at_the_saddle": "Al–C 2.68 Å", "log10_prefactor": 13.0}, {"step": "CH3CH(CH2)CH3* → CH3C(CH2)CH3* + H*", "times": "5", "rev-vdW-DF2": [-0.16, 0.88, 4.7, 6.1, 7.1], "r²SCAN+rVV10": [-0.21, 0.9, 4.6, 6.0, 7.0], "optB88-vdW": [-0.12, 0.94, 4.1, 5.6, 6.7], "RPBE": [0.01, 1.19, 1.5, 3.4, 4.8], "bonds_at_the_saddle": "C–H 1.60 Å", "log10_prefactor": 13.9}, {"step": "CH3C(CH2)CH3* → CH3C(CH2)CH3(g)", "times": "5", "rev-vdW-DF2": [0.52, 0.52, 10.9, 11.6, 12.2], "r²SCAN+rVV10": [0.56, 0.56, 10.4, 11.3, 11.9], "optB88-vdW": [0.58, 0.58, 10.3, 11.2, 11.8], "RPBE": [-0.09, 0.0, 13.0, 13.1, 13.1], "log10_prefactor": 16.2}, {"step": "2 H* → H2*", "times": "5/2", "values": "as above"}, {"step": "H2* → H2(g)", "times": "5/2", "values": "as above"}, {"step": "1/2 TiAl(s) + Al* → 1/2 Al3Ti(s)", "times": "2/3", "reaction_energy_eV": {"rev-vdW-DF2": -0.63, "r²SCAN+rVV10": -0.73, "optB88-vdW": -0.59, "RPBE": -0.68}}]}]}, "competing_reactions": {"fastest_steps_of_each_reactant_and_ligand": {"Ti(N(CH3)2)2Cl2*": [{"step": "Al(CH3CH(CH2)CH3)3* + Ti(N(CH3)2)2Cl2* → Al(CH3CH(CH2)CH3)3Cl* + Ti(N(CH3)2)2Cl*", "rev-vdW-DF2": [0.06, 0.54, 8.8, 9.7, 10.4], "r²SCAN+rVV10": [0.2, 0.77, 6.3, 7.7, 8.7], "optB88-vdW": [-0.11, 0.32, 11.1, 11.7, 12.0], "RPBE": [-0.36, 0.37, 10.5, 11.2, 11.6], "bonds_at_the_saddle": "Ti–Cl 3.53 Å, Al–Cl 2.49 Å", "log10_prefactor": 14.4}, {"step": "Ti(N(CH3)2)2Cl2* + Al* → Ti(N(CH3)2)2Cl* + AlCl*", "rev-vdW-DF2": [-0.58, 0.42, 8.4, 9.2, 9.7], "r²SCAN+rVV10": [-0.71, 0.45, 8.1, 8.9, 9.5], "optB88-vdW": [-0.58, 0.44, 8.2, 9.0, 9.6], "RPBE": [-0.95, 0.43, 8.2, 9.0, 9.6], "bonds_at_the_saddle": "Ti–Cl 3.01 Å, Cl–Al 2.48 Å", "log10_prefactor": 12.9}, {"step": "Ti(N(CH3)2)2Cl2* → Ti(N(CH3)2)2Cl* + Cl*", "rev-vdW-DF2": [0.26, 0.56, 7.4, 8.5, 9.2], "r²SCAN+rVV10": [0.3, 0.64, 6.6, 7.8, 8.6], "optB88-vdW": [0.26, 0.56, 7.4, 8.5, 9.2], "RPBE": [0.0, 0.47, 8.4, 9.2, 9.9], "bonds_at_the_saddle": "Ti–Cl 3.42 Å", "log10_prefactor": 13.4}, {"step": "Ti(N(CH3)2)2Cl2* → Ti(N(CH3)2)2Cl2(g)", "rev-vdW-DF2": [2.32, 2.32, -2.0, 2.1, 5.0], "r²SCAN+rVV10": [2.51, 2.51, -3.9, 0.5, 3.6], "optB88-vdW": [2.41, 2.41, -2.9, 1.4, 4.4], "RPBE": [0.43, 0.43, 13.0, 13.1, 13.1], "log10_prefactor": 22.6}], "Al(CH3CH(CH2)CH3)3*": [{"step": "Al(CH3CH(CH2)CH3)3* → Al(CH3CH(CH2)CH3)2* + CH3CH(CH2)CH3*", "values": "as above"}, {"step": "Al(CH3CH(CH2)CH3)3* → Al(CH3CH(CH2)CH3)3(g)", "rev-vdW-DF2": [1.12, 1.12, 8.4, 10.3, 11.6], "r²SCAN+rVV10": [1.29, 1.29, 6.6, 8.8, 10.3], "optB88-vdW": [1.18, 1.18, 7.7, 9.7, 11.1], "RPBE": [-0.53, 0.0, 13.0, 13.1, 13.1], "log10_prefactor": 20.1}, {"step": "Al(CH3CH(CH2)CH3)3* + Ti(N(CH3)2)2Cl2* → Al(CH3CH(CH2)CH3)3Cl* + Ti(N(CH3)2)2Cl*", "values": "as above"}], "N(CH3)2*": [{"step": "N(CH3)2* → CH3NCH2* + H*", "values": "as above"}, {"step": "N(CH3)2* → CH3N* + CH3*", "rev-vdW-DF2": [-0.42, 1.88, -5.5, -2.1, 0.2], "r²SCAN+rVV10": [-0.47, 1.97, -6.5, -3.0, -0.5], "optB88-vdW": [-0.47, 1.84, -5.1, -1.8, 0.5], "RPBE": [-0.35, 1.95, -6.3, -2.8, -0.4], "bonds_at_the_saddle": "C–N 2.12 Å", "log10_prefactor": 14.4}], "CH3CH(CH2)CH3*": [{"step": "CH3CH(CH2)CH3* → CH3CH(CH)CH3* + H*", "rev-vdW-DF2": [-0.51, 0.76, 5.9, 7.0, 7.8], "r²SCAN+rVV10": [-0.63, 0.72, 6.4, 7.4, 8.1], "optB88-vdW": [-0.39, 0.92, 4.3, 5.6, 6.6], "RPBE": [0.08, 1.32, 0.0, 2.1, 3.6], "bonds_at_the_saddle": "C–H 1.52 Å", "log10_prefactor": 13.7}, {"step": "CH3CH(CH2)CH3* → CH3C(CH2)CH3* + H*", "values": "as above"}]}, "the_precursor_alone": {"about": "One dose and purge of the precursor on the clean face at 400 °C, in rev-vdW-DF2's simulation.", "gases_given_off_less_taken_up_per_nm2": {"H2(g)": 13, "Ti(N(CH3)2)2Cl2(g)": -3.3, "CH3NCH2(g)": 2.7, "TiCl4(g)": 1.6, "TiCl3(g)": 0.035, "HN(CH3)2(g)": 0.013, "AlCl(g)": 0.0055}, "left_on_each_nm2": {"C*": 7.9, "N*": 4.0, "Ti*": 0.21, "H*": 0.063}, "one_of_its_routes": "1/4 TiAl(s) + Ti(N(CH3)2)2Cl2(g) → 1/4 Ti3Al(s) + 1/2 TiCl4(g) + 2 CH3NCH2(g) + H2(g)", "steps": [{"step": "Ti(N(CH3)2)2Cl2(g) → Ti(N(CH3)2)2Cl2*", "values": "as above"}, {"step": "Ti(N(CH3)2)2Cl2* → Ti(N(CH3)2)2Cl* + Cl*", "times": "1/2", "values": "as above"}, {"step": "Ti(N(CH3)2)2Cl2* → Ti(N(CH3)2)Cl2* + N(CH3)2*", "times": "1/2", "values": "as above"}, {"step": "Ti(N(CH3)2)2Cl* → Ti(N(CH3)2)2* + Cl*", "times": "1/2", "rev-vdW-DF2": [0.46, 0.52, 7.9, 8.8, 9.4], "r²SCAN+rVV10": [0.55, 0.65, 6.5, 7.7, 8.5], "optB88-vdW": [0.51, 0.52, 7.8, 8.8, 9.4], "RPBE": [0.38, 0.42, 8.9, 9.7, 10.2], "bonds_at_the_saddle": "Ti–Cl 3.40 Å", "log10_prefactor": 13.4}, {"step": "Ti(N(CH3)2)2* → Ti(CH3NCH2)(N(CH3)2)* + H*", "times": "1/2", "rev-vdW-DF2": [-0.28, 0.52, 8.4, 9.1, 9.7], "r²SCAN+rVV10": [-0.32, 0.56, 7.9, 8.8, 9.4], "optB88-vdW": [-0.26, 0.55, 8.1, 8.9, 9.5], "RPBE": [-0.14, 0.59, 7.6, 8.5, 9.2], "bonds_at_the_saddle": "C–H 1.59 Å", "log10_prefactor": 13.7}, {"step": "Ti(CH3NCH2)(N(CH3)2)* → Ti(N(CH3)2)* + CH3NCH2*", "times": "1/2", "rev-vdW-DF2": [1.08, 1.75, -5.6, -2.3, -0.1], "r²SCAN+rVV10": [1.22, 1.97, -7.9, -4.3, -1.7], "optB88-vdW": [1.15, 1.69, -4.9, -1.8, 0.4], "RPBE": [1.35, 1.77, -5.8, -2.5, -0.2], "bonds_at_the_saddle": "Ti–N 3.69 Å", "log10_prefactor": 13.1}, {"step": "Ti(N(CH3)2)Cl2* → TiCl2* + N(CH3)2*", "times": "1/2", "values": "as above"}, {"step": "Ti(N(CH3)2)* + Cl* → Ti(N(CH3)2)Cl*", "times": "1/2", "rev-vdW-DF2": [-0.97, 0.01, 12.4, 12.5, 12.5], "r²SCAN+rVV10": [-1.08, 0.02, 12.3, 12.4, 12.4], "optB88-vdW": [-0.99, 0.0, 12.7, 12.7, 12.6], "RPBE": [-1.0, 0.0, 12.6, 12.6, 12.6], "bonds_at_the_saddle": "Ti–Cl 3.86 Å", "log10_prefactor": 12.5}, {"step": "Ti(N(CH3)2)Cl* → TiCl* + N(CH3)2*", "times": "1/2", "rev-vdW-DF2": [0.67, 1.09, 0.8, 2.8, 4.2], "r²SCAN+rVV10": [0.78, 1.22, -0.6, 1.7, 3.2], "optB88-vdW": [0.66, 1.11, 0.7, 2.7, 4.1], "RPBE": [0.61, 1.17, 0.0, 2.1, 3.6], "bonds_at_the_saddle": "Ti–N 2.88 Å", "log10_prefactor": 12.4}, {"step": "N(CH3)2* → CH3NCH2* + H*", "times": "3/2", "values": "as above"}, {"step": "CH3NCH2* → CH3NCH2(g)", "times": "2", "values": "as above"}, {"step": "TiCl* → Ti* + Cl*", "times": "1/2", "values": "as above"}, {"step": "TiCl2* + Cl* → TiCl3*", "times": "1/2", "rev-vdW-DF2": [-0.34, 0.07, 11.7, 11.8, 11.9], "r²SCAN+rVV10": [-0.39, 0.08, 11.5, 11.7, 11.8], "optB88-vdW": [-0.33, 0.06, 11.8, 11.9, 12.0], "RPBE": [-0.25, 0.09, 11.4, 11.5, 11.7], "bonds_at_the_saddle": "Ti–Cl 3.30 Å", "log10_prefactor": 12.4}, {"step": "TiCl3* + Cl* → TiCl4*", "times": "1/2", "rev-vdW-DF2": [-0.47, 0.1, 11.3, 11.5, 11.6], "r²SCAN+rVV10": [-0.56, 0.1, 11.3, 11.5, 11.6], "optB88-vdW": [-0.48, 0.09, 11.4, 11.6, 11.7], "RPBE": [-0.31, 0.15, 10.7, 11.0, 11.2], "bonds_at_the_saddle": "Ti–Cl 4.13 Å", "log10_prefactor": 12.4}, {"step": "TiCl4* → TiCl4(g)", "times": "1/2", "rev-vdW-DF2": [2.45, 2.45, -7.9, -3.6, -0.5], "r²SCAN+rVV10": [2.63, 2.63, -9.9, -5.2, -1.9], "optB88-vdW": [2.5, 2.5, -8.4, -4.0, -0.9], "RPBE": [1.27, 1.27, 4.6, 6.8, 8.3], "log10_prefactor": 17.9}, {"step": "2 H* → H2*", "values": "as above"}, {"step": "H2* → H2(g)", "values": "as above"}, {"step": "Ti* → Ti(s)", "times": "1/2", "values": "as above"}, {"step": "3/2 TiAl(s) → 1/2 Ti3Al(s) + Al*", "times": "1/6", "reaction_energy_eV": {"rev-vdW-DF2": 0.91, "r²SCAN+rVV10": 1.05, "optB88-vdW": 0.88, "RPBE": 0.95}}, {"step": "3 Ti(s) + Al* → Ti3Al(s)", "times": "1/6", "reaction_energy_eV": {"rev-vdW-DF2": -1.37, "r²SCAN+rVV10": -1.55, "optB88-vdW": -1.34, "RPBE": -1.4}}]}, "by_thermodynamics": {"about": "Each reactant's most favourable overall reaction by itself or with the film, whatever its rate, among the calculated solids and this network's gases, by rev-vdW-DF2's free energy at 300 °C.", "Ti(N(CH3)2)2Cl2": {"reaction": "28 TiAl(s) + Ti(N(CH3)2)2Cl2(g) → 14 TiAl2(s) + TiCl2(s) + 2 Ti2N(s) + 6 TiH2(s) + 4 TiC(s)", "electronic energy, and free energy at 200, 300 and 400 °C with each gas at 1 bar, in eV": {"rev-vdW-DF2": [-18.62, -17.12, -16.6, -16.11], "r²SCAN+rVV10": [-19.68, -18.17, -17.66, -17.16], "optB88-vdW": [-18.77, -17.26, -16.74, -16.25], "RPBE": [-12.7, -11.2, -10.68, -10.19]}, "agreement": "The functionals agree on the sign at 300 °C, where they differ by up to 6.98 eV, or 45% of its mean size."}, "Al(CH3CH(CH2)CH3)3": {"reaction": "52 TiAl(s) + Al(CH3CH(CH2)CH3)3(g) → 53/2 TiAl2(s) + 27/2 TiH2(s) + 12 TiC(s)", "electronic energy, and free energy at 200, 300 and 400 °C with each gas at 1 bar, in eV": {"rev-vdW-DF2": [-31.44, -30.11, -29.37, -28.67], "r²SCAN+rVV10": [-33.45, -32.12, -31.38, -30.69], "optB88-vdW": [-31.47, -30.13, -29.4, -28.7], "RPBE": [-21.59, -20.26, -19.53, -18.83]}, "agreement": "The functionals agree on the sign at 300 °C, where they differ by up to 11.85 eV, or 43% of its mean size."}}, "decomposition_in_the_gas": {"method": "Single points in Gaussian bases in our DFT code, on PBE0-D3(BJ) structures, for the single steps that a search with the learned potential OrbMol-v2 found likeliest. Saddles have transition-state theory's rates, and bonds that break without one a ceiling, from rejoining at every collision. The rates are for 10 Pa of the vapour in 100 Pa of N2, and are forward ones alone, so less is lost where the products rejoin. Surfaces, chains and routes of several steps aren't counted, and can be far faster. Against 5 measured rates of silanes' and aluminium alkyls' eliminations at high pressure, the rates were off by a mean factor of 18.1 in ωB97M-V, 19.8 in PBE0-D3(BJ) and 86.0 in r²SCAN-D4. As free-energy barriers, in ωB97M-V, 8 differences between them of over 0.2 eV (0.68 on average) were 29% off, and 100% had the right sign. So ωB97M-V missed our pass mark (tenfold, with differences under 50% off and 85% right in sign). No transition metal's rate was checked, nor the slowing at low pressure. These rates aren't in the simulation.", "Ti(N(CH3)2)2Cl2": {"fastest_at_400_°C": "Ti(N(CH3)2)2Cl2 → Ti(CH3NCH2)Cl2 + HN(CH3)2", "log10 of the calculated channels' forward rate per second at 200, 300 and 400 °C": {"ωB97M-V": [-5.5, -2.4, -0.1], "PBE0-D3(BJ)": [-4.7, -1.2, 0.9], "r²SCAN-D4": [-6.1, -1.7, 0.5], "ωB97M(2)": [-5.4, -2.3, -0.1], "CCSD(T)": [-5.7, -2.2, 0.0]}}, "Al(CH3CH(CH2)CH3)3": {"fastest_at_400_°C": "Al(CH3CH(CH2)CH3)3 → AlH(CH3CH(CH2)CH3)2 + CH3C(CH2)CH3", "doubts": ["Some of these results are doubtful; see the notes after them."], "log10 of the calculated channels' forward rate per second at 200, 300 and 400 °C": {"ωB97M-V": [1.4, 3.6, 5.1], "PBE0-D3(BJ)": [2.2, 4.3, 5.7], "r²SCAN-D4": [3.6, 5.4, 6.4], "ωB97M(2)": [1.1, 3.3, 4.9], "CCSD(T)": [1.1, 3.3, 4.9]}, "notes_on_the_results": {"doubts": ["This molecule is one of the check's. At 140 °C and high pressure, ωB97M-V's rate for single molecules is 280 times too fast."]}}}}, "simulated_growth": {"about": "Simulated every 25 °C. Growth is the metal's atoms a nm² in the last cycle, and counts from 0.15. It's unlimited, as in chemical vapour deposition, if it's over 30 or if a dose of the precursor by itself still deposits over a quarter as much after 200 to 1,900 s of it, on the shared steps, which lack any traps or routes that this cycle's add. That deposit may then still be changing, by tenfold or more. What one reactant deposits otherwise is named at about that share, and etching is a net loss of the metal. Such rates assume an endless supply of gas. Self-limited growth needn't be saturated, since the cycle may clear the residues that stop a reactant by itself. A window is where growth is self-limited, the metal's share of the deposit is within 9 at.% of the film's, the precursor doesn't go on depositing with its residues, and no foreign solid is named. One is named only if it's favoured at the end of every dose (in unlimited growth, of the precursor's), among the elements and the incomplete set of compounds, nearly all binary, that were calculated. The face also has to hold over one atom a nm² of each of its foreign elements, even if only in whole ligands, so a solid may be favoured within a window too. Of several, the one that gains most for each of its atoms is named, though another may be more stable. All four functionals put every checked deposition from a halide, a carbonyl or RuO4 too far uphill, by about half of its enthalpy's mean size, so a lack of growth, or etching, may be false even where they agree.", "doubt": "Any metal from the precursor by itself grows at this compound face's rates, though it would soon cover the face, so such growth may be false. The precursor's carbon has no sink in the model's main runs, so any that stays shuts the face, and limits the growth by assumption. A lack of deposition by the precursor alone, or a window's upper end, is therefore no sign that it's stable. In the other limit, if its carbon can also become graphite with no barrier, which may be too easy, the precursor alone first goes on depositing at 400 °C in rev-vdW-DF2. Only bare C atoms and chains become graphite, so any other fragments can jam the face, and delay that by over 100 K. Near or below the simulated amounts of C*, DFT's layers rebuild the face or react, so their saturation is unsure, and a real face may go on reacting.", "rev-vdW-DF2": {"outcomes": {"50 to 375 °C": "no growth of TiAl, with solid TiC favoured", "400 °C": "no growth of TiAl, with solid C favoured", "425 °C": "no growth of TiAl, with solid AlN favoured", "450 to 475 °C": "no growth of TiAl, with solid AlN favoured; the co-reactant by itself, from the clean face, goes on depositing its own metal", "500 to 575 °C": "the cycles deposit an excess of the co-reactant's metal, with solid C favoured; the co-reactant by itself, from the clean face, goes on depositing its own metal", "600 to 650 °C": "the cycles deposit an excess of the co-reactant's metal, with solid C favoured; the co-reactant by itself, from the clean face, goes on depositing its own metal; the precursor by itself deposits more if its residues can form TiC"}, "°C": [100, 150, 200, 250, 300, 350, 400], "Ti in a cycle": [0, 0, 0, 0, 0, 0, 0], "Al in a cycle": [0, 0, 0, 0.028, 0, 0.035, 0], "Ti from the precursor alone, with no sink for its carbon": [-0.032, -0.0094, -0.0056, 0.024, 0.026, 0.018, 0], "Ti from the precursor alone, if its residues can form solids, and its carbon graphite, with no barrier": [-0.032, -0.0094, -0.0072, 0.032, 0, 0.008, 0.15], "still_changing_in_the_last_cycle": "250 and 375 °C", "C left in broken ligands by its first dose": [4.0, 4.1, 4.2, 4.6, 6.7, 7.9], "at_400_°C_where_the_cycles_give_no_growth": {"left_on_each_nm2": {"Al*": 15, "C*": 8.6, "N*": 3.9}}}, "r²SCAN+rVV10": {"outcomes": {"50 to 450 °C": "no growth of TiAl, with solid TiC favoured", "475 to 500 °C": "no growth of TiAl, with solid AlN favoured", "525 °C": "no growth of TiAl, with solid AlN favoured; the co-reactant by itself, from the clean face, goes on depositing its own metal", "550 °C": "no growth of TiAl, with solid C favoured; the co-reactant by itself, from the clean face, goes on depositing its own metal", "575 to 650 °C": "the cycles deposit an excess of the co-reactant's metal, with solid C favoured; the co-reactant by itself, from the clean face, goes on depositing its own metal"}, "°C": [100, 150, 200, 250, 300, 350, 400], "Ti in a cycle": [0, 0, 0, 0, 0, 0, 0], "Al in a cycle": [0, 0, 0, 0, 0.017, 0.0077, 0.02], "Ti from the precursor alone, with no sink for its carbon": [-0.0057, -0.064, -0.0066, -0.0062, 0.005, 0.02, 0.023], "Ti from the precursor alone, if its residues can form solids, and its carbon graphite, with no barrier": [-0.0057, -0.064, -0.007, -0.0089, 0.01, 0, 0], "still_changing_in_the_last_cycle": "325 to 350 and 425 to 475 °C", "C left in broken ligands by its first dose": [2.9, 3.7, 3.4, 4.2, 4.2, 4.3, 5.9], "at_400_°C_where_the_cycles_give_no_growth": {"most_limiting_step": "The face is still slowly filling with C, of which the doses remove less than they bring."}}, "optB88-vdW": {"outcomes": {"50 to 375 °C": "no growth of TiAl, with solid TiC favoured", "400 to 450 °C": "no growth of TiAl, with solid AlN favoured", "475 °C": "no growth of TiAl, with solid AlN favoured; the co-reactant by itself, from the clean face, goes on depositing its own metal", "500 °C": "no growth of TiAl, with solid AlN favoured; the co-reactant by itself, from the clean face, goes on depositing its own metal; the precursor by itself deposits more if its residues can form TiC", "525 °C": "the cycles deposit an excess of the co-reactant's metal, with solid AlN favoured; the co-reactant by itself, from the clean face, goes on depositing its own metal; the precursor by itself deposits more if its residues can form TiC", "550 to 650 °C": "the cycles deposit an excess of the co-reactant's metal, with solid C favoured; the co-reactant by itself, from the clean face, goes on depositing its own metal; the precursor by itself deposits more if its residues can form TiC"}, "°C": [100, 150, 200, 250, 300, 350, 400], "Ti in a cycle": [0, 0, 0, 0, 0, 0, 0], "Al in a cycle": [0, 0, 0, 0.02, 0.016, 0.014, 0], "Ti from the precursor alone, with no sink for its carbon": [-0.034, -0.0087, 0, 0.017, 0.024, 0.017, 0], "Ti from the precursor alone, if its residues can form solids, and its carbon graphite, with no barrier": [-0.034, -0.0088, 0, 0.015, 0, 0.04, 0.71], "still_changing_in_the_last_cycle": "250 and 375 to 400 °C", "C left in broken ligands by its first dose": [4.0, 3.2, 4.0, 4.2, 4.4, 6.7, 7.7], "at_400_°C_where_the_cycles_give_no_growth": {"left_on_each_nm2": {"Al*": 12, "C*": 8.6, "N*": 3.9}}}, "RPBE": {"outcomes": {"50 to 650 °C": "no growth of TiAl"}, "°C": [100, 150, 200, 250, 300, 350, 400], "Ti in a cycle": [0, 0, 0, 0, 0, 0, 0], "Al in a cycle": [0, 0, 0, 0, 0, 0, 0], "Ti from the precursor alone, with no sink for its carbon": [0, 0, 0, 0, 0, 0, 0], "Ti from the precursor alone, if its residues can form solids, and its carbon graphite, with no barrier": [0, 0, 0, 0, 0, 0, 0], "C left in broken ligands by its first dose": [0, 0, 0, 0, 0, 0, 0], "at_400_°C_where_the_cycles_give_no_growth": {"left_on_each_nm2": {"Ti*": 0.13}}}, "rev-vdW-DF2, if every adsorbate crowds every other": {"50 to 350 °C": "no growth of TiAl, with solid TiC favoured", "375 to 650 °C": "no growth of TiAl, with solid TiC favoured; the precursor by itself deposits more if its residues can form TiC"}, "rev-vdW-DF2, if a metal atom can join or leave the film with one halogen, as at a kink": {"50 to 375 °C": "no growth of TiAl, with solid TiC favoured", "400 °C": "no growth of TiAl, with solid C favoured", "425 °C": "no growth of TiAl, with solid AlN favoured", "450 to 475 °C": "no growth of TiAl, with solid AlN favoured; the co-reactant by itself, from the clean face, goes on depositing its own metal", "500 to 550 °C": "the cycles deposit an excess of the co-reactant's metal, with solid C favoured; the co-reactant by itself, from the clean face, goes on depositing its own metal", "575 to 650 °C": "the cycles deposit an excess of the co-reactant's metal, with solid C favoured; the co-reactant by itself, from the clean face, goes on depositing its own metal; the precursor by itself deposits more if its residues can form TiC"}}, "one_simulated_cycle": {"about": "Cycle 100 of rev-vdW-DF2's simulation at 400 °C, on each nm². Only the largest amounts are given.", "doses": [{"dose": "Ti(N(CH3)2)2Cl2", "gases_given_off_less_taken_up": {"CH3C(CH2)CH3(g)": 0.019, "H2(g)": 0.012}, "left_after_its_purge": {"Al*": 15, "C*": 8.6, "N*": 3.9, "Al(CH3CH(CH2)CH3)*": 3.2}, "change_in_solids": {}}, {"dose": "Al(CH3CH(CH2)CH3)3", "gases_given_off_less_taken_up": {"CH3C(CH2)CH3(g)": 0.16, "H2(g)": 0.081, "Al(CH3CH(CH2)CH3)3(g)": -0.059}, "left_after_its_purge": {"Al*": 15, "C*": 8.6, "N*": 3.9, "Al(CH3CH(CH2)CH3)*": 3.3}, "change_in_solids": {}}], "atoms_still_piling_up_in_each_cycle": {"Al": 0.059}}, "simulated_window_up_to_400_°C": {"rev-vdW-DF2": "none", "r²SCAN+rVV10": "none", "optB88-vdW": "none", "RPBE": "none", "agreement": "No functional has one.", "rev-vdW-DF2, if every adsorbate crowds every other": "none", "rev-vdW-DF2, if a metal atom can join or leave the film with one halogen, as at a kink": "none"}}